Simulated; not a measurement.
{"formula": "CsMgPO4", "space_group": "Pnma", "property": "Bader charges", "method": {"name": "r²SCAN, with Bader's analysis of the density", "program": "our DFT code", "known_error": "In our tests on over 100 crystals, our DFT code's and VASP's mean charges of an element differed by 0.01 e in the median, and by about 0.3 e at most, in perchlorates, where our DFT code's match a calculation with all the electrons."}, "notes": ["A Bader charge is not an oxidation state: in a salt it's usually smaller, and in an alloy it also counts how the atoms share the space.", "Our own script averages the atoms' charges, and gives any maximum of the density on a bond between two like atoms of a non-metal or metalloid to those atoms.", "The remaining notes are on the crystal's structure and ground state.", "The gap in r²SCAN is typically 20 to 30% too narrow, by our tests."], "structure": {"cell": {"a": 8.836, "b": 5.553, "c": 9.781}, "sites": [["Cs", "4c", 0.0005, 0.25, 0.2045], ["Mg", "4c", 0.1805, 0.25, 0.5816], ["P", "4c", 0.2923, 0.25, 0.918], ["O", "4c", 0.2366, 0.25, 0.7697], ["O", "4c", 0.4652, 0.25, 0.9213], ["O", "8d", 0.2306, 0.0247, 0.9915]], "relaxed_in": "r²SCAN", "starting_structure": "a measured one from the Crystallography Open Database"}, "values": {"mean_charges_e": {"Cs": 0.9, "Mg": 1.77, "P": 3.9, "O": -1.64}, "mean_basin_volumes_Å3": {"Cs": 37.0, "Mg": 5.0, "P": 2.7, "O": 18.4}}, "ground_state": {"method": "r²SCAN", "program": "our DFT code", "energy_above_hull_meV_per_atom": 0, "magnetic_order": "none"}, "run_times": {"this_property": ["Our DFT code, r²SCAN single point with Bader charges (28 atoms, 90 k-points): 17 s on 16 vCPUs (AMD EPYC)."]}}